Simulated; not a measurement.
{"formula": "C20H14Cl6Hg3N4", "space_group": "P-1", "property": "effective masses", "method": {"name": "r²SCAN+rVV10 without spin–orbit coupling or phonons, as the bare bands' conductivity masses, averaged over each edge's carriers at 300 K", "program": "The DFT code and BoltzTraP2 26.3.1", "known_error": "We have no test on bands as narrow as its holes', whose masses depend strongly on the functional, and whose real carriers often hop as small polarons, while in our tests the electrons' masses of 12 semiconductors were 8% off HSE06's."}, "notes": ["A carrier's mass is the harmonic mean over directions.", "The distance to the next band is the least at one k-point, among the states within 0.1 eV of the edge.", "Values are capped at 50 mₑ. A heavier mass is only rough, and the interpolation's noise can make it far too light.", "Coordinates of k are in the reciprocal axes of the conventional cell.", "The remaining notes are on the crystal's structure and ground state.", "The gap in r²SCAN+rVV10 is typically 20 to 30% too narrow, by our tests."], "values": {"electron_mass_mₑ": 1.3, "electron_masses_by_direction_mₑ": {"at 10° from the normal to the ab plane": 0.47, "at 4° from a": 5.2, "normal to the ac plane": "over 50"}, "electron_density_of_states_mass_mₑ": 3.3, "effective_density_of_conduction_states_at_300_K_per_cm3": 1.5e+20, "conduction_bottom_at": "zone-boundary point k = (0.5, −0.5, 0)", "distance_to_the_next_conduction_band_eV": 1.05, "hole_mass_mₑ": 3.7, "hole_masses_by_direction_mₑ": {"at 2° from [101]": 1.6, "at 23° from [10−1]": 5.9, "at 4° from the normal to the ac plane": 39}, "hole_density_of_states_mass_mₑ": 5.1, "effective_density_of_valence_states_at_300_K_per_cm3": 2.9e+20, "valence_top_at": "zone-boundary point k = (0, 0, 0.5)", "distance_to_the_next_valence_band_eV": 0.02}, "structure": {"cell": {"a": 7.413, "b": 8.23, "c": 10.598, "alpha": 97.63, "beta": 98.84, "gamma": 98.98}, "sites": [["Hg", "1a", 0, 0, 0], ["Hg", "2i", 0.36, 0.7739, 0.8744], ["C", "2i", 0.1381, 0.6106, 0.3119], ["C", "2i", 0.1503, 0.7403, 0.4161], ["C", "2i", 0.1893, 0.462, 0.334], ["C", "2i", 0.2123, 0.7203, 0.5409], ["C", "2i", 0.2543, 0.4372, 0.4609], ["C", "2i", 0.2663, 0.569, 0.5663], ["C", "2i", 0.3083, 0.2874, 0.4896], ["C", "2i", 0.3705, 0.2727, 0.6154], ["C", "2i", 0.3802, 0.4093, 0.7138], ["C", "2i", 0.4491, 0.3933, 0.8472], ["N", "2i", 0.329, 0.5513, 0.6895], ["N", "2i", 0.471, 0.5168, 0.9395], ["H", "2i", 0.0876, 0.6289, 0.2142], ["H", "2i", 0.1081, 0.856, 0.396], ["H", "2i", 0.179, 0.3614, 0.2545], ["H", "2i", 0.2193, 0.8189, 0.6214], ["H", "2i", 0.3011, 0.1864, 0.4108], ["H", "2i", 0.4147, 0.1604, 0.6418], ["H", "2i", 0.4809, 0.2727, 0.8657], ["Cl", "2i", 0.0931, 0.6779, 0.9651], ["Cl", "2i", 0.1194, 0.0487, 0.8094], ["Cl", "2i", 0.387, 0.038, 0.1702]], "relaxed_in": "r²SCAN+rVV10", "starting_structure": "a measured one from the Crystallography Open Database"}, "ground_state": {"method": "r²SCAN+rVV10", "program": "dft", "energy_above_hull_meV_per_atom": 275, "magnetic_order": "none"}, "notes_on_the_results": {"notes": ["Electrons, whose edge lies at the zone-boundary point k = (0.5, −0.5, 0): 0.47 mₑ at 10° from the normal to the ab plane, 5.21 at 4° from a and 130 normal to the ac plane, with a harmonic mean of 1.29. Their density-of-states mass, with all bands and valleys, is 3.27 mₑ. At the edge's own wavevector, the next band lies 1.23 eV higher. Among the states within 0.1 eV of the edge, that vertical distance falls to about 1.05 eV."]}, "run_times": {"this_property": ["r²SCAN+rVV10 single point with band energies, 5 runs (47 atoms, 18 k-points): from 28 s (bands at 50 k-points) to 79 s (bands at 320 k-points) on 16 vCPUs (Intel Xeon), summing to 5.6 min.", "BoltzTraP2, band interpolation and Boltzmann transport (47 atoms, 6 bands, 560 irreducible k-points): 5 s on 4 vCPUs (AMD EPYC).", "Together these used 89 vCPU-minutes."]}}